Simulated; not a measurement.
{"formula": "KPuO3Cl", "space_group": "Cmcm", "property": "relaxed structure and formation energy", "method": {"name": "r²SCAN+U (U = 1 eV on Pu)", "program": "dft", "known_error": "On 18 oxides and halides of Np and Pu in our tests, each left out of the fit of its elements' energies, it missed measured formation enthalpies by 0.04 eV per atom on average, but, partly against estimated enthalpies, it put some halides 0.05 to 0.27 too low."}, "notes": ["The values with spin–orbit coupling rest on a further run, with no atom moved and the spins started along c. All the others leave it out.", "The hull is built from a list of measured and predicted phases of these elements, in the same method. Most of those were relaxed by a learned potential and then loosely by DFT, which in a few left the potential's cell as it was.", "The energies of the metals with a U, and of O₂, F₂ and Cl₂, each have a shift that is fitted to measured formation enthalpies.", "The density takes Pu's mass number as 244.", "A label such as O1 counts that element's sites, in the structure's order.", "The formation energy is relative to bcc K, Pu's fitted energy, Cl₂'s fitted energy and O₂'s fitted energy.", "Our list of phases has no other structure of this formula, so none was compared.", "The moments on plutonium are the spins alone, without the orbital moment, which opposes the spin and is usually as large or larger. The real moments on plutonium, and their order, may be quite different, or they may vanish.", "Plutonium has no stable isotope, so this crystal is radioactive.", "The formation energy isn't corrected for spin–orbit coupling.", "In our tests on NpO₂ and PuO₂, the gap in r²SCAN+U was 0.9 to 1.4 eV too narrow (against the measured gaps in McCleskey et al., J. Appl. Phys. 113, 013515, 2013).", "With spin–orbit coupling a gap in r²SCAN+U is usually too narrow, so it needn't be nearer the real one than the gap without.", "r²SCAN+U can choose the wrong magnetic order, or give one to a crystal that really has none.", "With a U, an order of the f orbitals can distort a crystal far more than it really does."], "caution": "Some of these results are doubtful; see the notes after them.", "structure": {"cell": {"a": 6.701, "b": 17.35, "c": 4.143}, "sites": [["K", "4c", 0, 0.1458, 0.25], ["Pu", "4c", 0, 0.4139, 0.25], ["Cl", "4c", 0, 0.7136, 0.25], ["O", "4c", 0, 0.5434, 0.25], ["O", "8g", 0.2348, 0.9115, 0.25]], "relaxed_in": "r²SCAN+U (U = 1 eV on Pu)", "before_relaxation": {"source": "a guess, made by putting other elements into a known structure and scaling its cell", "space_group": "P2_1/m", "cell": {"a": 7.325, "b": 4.155, "c": 9.04, "beta": 104.79}, "sites": [["K", "2e", 0.1406, 0.25, 0.2553], ["Pu", "2e", 0.3872, 0.25, 0.8273], ["O", "2e", 0.1515, 0.25, 0.8719], ["O", "2e", 0.5484, 0.25, 0.0835], ["O", "2e", 0.6107, 0.25, 0.7642], ["Cl", "2e", 0.7702, 0.25, 0.4103]]}}, "values": {"formation_energy_eV_per_atom": -2.485, "energy_above_hull_meV_per_atom": 86, "band_gap_eV": 1.67, "gap_is_direct": false, "least_direct_gap_eV": 1.73, "density_g_per_cm3": 5.06, "volume_Å3_per_atom": 20.07, "magnetic_order": "ferromagnetic", "kind_of_order_is_decided_in_this_method": false, "net_moment_μB_per_formula_unit": 2.0, "band_gap_with_spin_orbit_eV": 1.39, "dimensions_of_bonding": 3, "is_polar": false, "nearest_neighbours_Å": {"Pu–O": 1.78, "K–O": 2.79, "Cl–O": 2.95}, "neighbours": {"K": "4 O at 2.79 Å and 4 Cl (2 at 3.20 and 2 at 3.55 Å)", "Pu": "5 O (2 at 1.78, 2 at 2.20 and 1 at 2.25 Å, the nearest two 177° apart) and 2 Cl at 3.03 Å [distorted PuO₅Cl₂ pentagonal bipyramid]", "Cl": "1 O at 2.95 Å, 2 Pu at 3.03 Å and 4 K (2 at 3.20 and 2 at 3.55 Å)", "O1": "3 Pu (2 at 2.20 and 1 at 2.25 Å)", "O2": "1 Pu at 1.78 Å and 2 K at 2.79 Å"}, "shortest_distances_of_other_pairs_Å": {"Pu–Pu": 3.64}, "lowest_mixture_of_other_formulas": [{"formula": "PuO2", "space_group": "Fm-3m", "share_of_atoms": 0.5, "formation_energy_eV_per_atom": -3.613, "structure_is_from": "the Materials Project"}, {"formula": "KCl", "space_group": "Fm-3m", "share_of_atoms": 0.25, "formation_energy_eV_per_atom": -2.226, "structure_is_from": "the Materials Project"}, {"formula": "KClO4", "space_group": "Pnma", "share_of_atoms": 0.25, "formation_energy_eV_per_atom": -0.832, "structure_is_from": "the Materials Project"}], "energy_above_that_mixture_meV_per_atom": 86}, "notes_on_the_results": {"notes": ["DFT reaches this structure both by itself and after a learned potential has taken the relaxation's first steps. No distortion of lower symmetry was looked for, except any that an order of spins or orbitals brings, so the crystal may be unstable against one.", "Another state ties with parallel spins, which are shown by convention.", "The crystal's relaxation began in space group P2_1/m with 12 atoms in the primitive cell, and ended within 0.03 Å of the higher symmetry of space group Cmcm.", "Through its 2 Cl and 5 O, Pu shares edges with 4 Pu. That count leaves out K.", "The magnetic order is undecided, since the lowest states are too close to rank with confidence.", "Occupations of the f shells' natural orbitals, out of 1 for each spin, with U = 1 eV on Pu: Pu, majority 0.99, 0.98, 0.66, 0.33 × 2, 0.16, 0.12 and minority 0.58, 0.24 × 2, 0.11, 0.10, 0.05, 0.03. These 5f orbitals are found without spin–orbit coupling, which would mix them, so the real states are combinations of them.", "The electrons with a U may settle in several states, and this is the lowest that a search found in this cell. The orbitals with a U have less symmetry than the starting structure, and the atoms were free to follow.", "The band gap is indirect, from a point near k = (0.14, 0.99, 0.29) to the zone-boundary point k = (0, 1, 0). Both edges of the gap belong to the majority spin. The least direct gap within one spin lies at a point near k = (0.5, 0.02, 0.24). Here k is in the reciprocal axes of the conventional cell."]}, "run_times": {"relaxation_and_ground_state": ["The learned potential PET-OMat, first guess at the structure, which DFT may not use (12 atoms): 12 s on 4 vCPUs (Intel Xeon).", "r²SCAN+U single point, 13 runs (12 atoms): from 22 s (24 k-points, spin-polarised, light settings) to 86 s (36 k-points, spin-polarised) on 4 vCPUs (Intel Xeon), summing to 11 min.", "r²SCAN+U single point, 20 runs (spin-polarised): from 19 s (24 atoms, 24 k-points, light settings) to 2.6 min (12 atoms, 36 k-points) on 16 vCPUs (Intel Xeon), summing to 18 min.", "r²SCAN+U search for the lowest filling of the orbitals, 4 runs (12 atoms, spin-polarised, light settings): from 31 s (18 k-points) to 3.0 min (12 k-points) on 4 vCPUs (Intel Xeon), summing to 8.5 min.", "r²SCAN+U relaxation, 12 runs (spin-polarised): from 35 s (12 atoms, 30 k-points, 2 steps) to 17 min (24 atoms, 3×3×3 k-mesh, 29 steps) on 16 vCPUs (Intel Xeon), summing to 47 min.", "r²SCAN+U single point with band energies, 4 runs (12 atoms, spin-polarised): from 18 s (30 k-points, bands at 19 k-points) to 98 s (192 k-points, bands at 141 k-points) on 16 vCPUs (Intel Xeon), summing to 4.5 min.", "r²SCAN+U+SOC single point with band energies, 2 runs (12 atoms, 30 k-points): 97 s (bands at 19 k-points) and 6.8 min (with a search for the band edges over many further k-points) on 16 vCPUs (Intel Xeon).", "Together these used 22 vCPU-hours."]}}